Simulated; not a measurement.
{"formula": "Sr2ZnMoO6", "space_group": "I4/m", "property": "Seebeck coefficient against doping and temperature", "of": {"carriers": "holes"}, "method": {"name": "Boltzmann equation at a constant relaxation time, on HSE06's bands with spin–orbit coupling, as our own script fitted them to its levels and r²SCAN's", "program": "The DFT code and BoltzTraP2 26.3.1"}, "notes": ["BoltzTraP2 interpolated the bands from 544 k-points that symmetry leaves distinct, and misses further points near the edges by about 2 meV.", "Each mass is that of one parabolic band with as many holes and the same conductivity or Seebeck coefficient.", "The values without an axis are for grains of all orientations side by side.", "While one sign of carrier conducts, the coefficient depends on how the relaxation time changes with energy, and not on its length. The second set of values has scattering in proportion to the density of states, which in doped crystals missed measurements by more, nearly always falling short, and sometimes had the wrong sign.", "Doping only moves the Fermi level in the static crystal's bands, which is crude at 10²¹ per cm³. Phonon drag and polarons are left out, and whether the crystal can be so doped or so heated isn't calculated.", "The remaining notes are on the crystal's structure and ground state.", "The gap in r²SCAN is typically 20 to 30% too narrow, by our tests."], "caution": "Some of these results are doubtful; see the notes after them.", "values": {"net_doping_per_cm3": [1e+18, 1e+19, 1e+20, 1e+21], "seebeck_coefficient_microvolt_per_K": {"300 K": [723, 525, 329, 149], "600 K": [811, 613, 415, 222], "900 K": [856, 658, 460, 264]}, "seebeck_coefficient_with_scattering_by_density_of_states_microvolt_per_K": {"300 K": [635, 438, 247, 92], "600 K": [747, 549, 352, 166], "900 K": [805, 607, 409, 216]}, "seebeck_coefficient_by_axis_microvolt_per_K": {"a": {"300 K": [707, 508, 312, 132], "600 K": [797, 599, 401, 210], "900 K": [847, 649, 451, 256]}, "c": {"300 K": [781, 583, 386, 191], "600 K": [840, 642, 443, 244], "900 K": [873, 674, 476, 278]}}, "conductivity_over_relaxation_time_1e18_per_ohm_m_s": {"300 K": [0.025, 0.25, 2.4, 22], "600 K": [0.018, 0.18, 1.8, 17], "900 K": [0.014, 0.14, 1.4, 13]}, "conductivity_over_relaxation_time_by_axis_1e18_per_ohm_m_s": {"a": {"300 K": [0.029, 0.29, 2.8, 23], "600 K": [0.018, 0.18, 1.8, 16], "900 K": [0.014, 0.14, 1.4, 13]}, "c": {"300 K": [0.017, 0.17, 1.7, 19], "600 K": [0.017, 0.17, 1.7, 17], "900 K": [0.015, 0.15, 1.5, 15]}}, "fermi_level_below_the_valence_band_top_eV": {"300 K": [-0.15, -0.09, -0.03, 0.05], "600 K": [-0.36, -0.25, -0.13, 0.0], "900 K": [-0.61, -0.43, -0.25, -0.06]}, "conductivity_mass_in_electron_masses": {"300 K": [1.1, 1.1, 1.2, 1.3], "600 K": [1.6, 1.6, 1.6, 1.7], "900 K": [2.0, 2.0, 2.0, 2.1]}, "seebeck_mass_in_electron_masses": {"300 K": [5.9, 5.9, 6.0, 6.1], "600 K": [5.8, 5.8, 5.8, 5.8], "900 K": [5.5, 5.5, 5.5, 5.5]}, "highest_power_factor_over_relaxation_time_1e10_W_per_m_K2_s": {"300 K": 49, "600 K": 82, "900 K": 93}, "doping_at_that_power_factor_per_cm3": {"300 K": 9e+20, "600 K": 1e+21, "900 K": 1e+21}, "seebeck_coefficient_at_that_power_factor_microvolt_per_K": {"300 K": 160, "600 K": 222, "900 K": 264}, "gap_of_these_bands_eV": 3.63}, "structure": {"cell": {"a": 5.562, "c": 8.019}, "sites": [["Sr", "4d", 0, 0.5, 0.25], ["Zn", "2a", 0, 0, 0], ["Mo", "2b", 0, 0, 0.5], ["O", "4e", 0, 0, 0.2607], ["O", "8h", 0.2189, 0.302, 0]], "relaxed_in": "r²SCAN", "starting_structure": "a measured one from the Crystallography Open Database"}, "ground_state": {"method": "r²SCAN", "program": "dft", "energy_above_hull_meV_per_atom": 3, "magnetic_order": "none"}, "notes_on_the_results": {"notes": ["The bands are r²SCAN's, corrected by a fit to HSE06's own levels at 56 k-points. Near the edges the fit misses a point that is left out of it by about 10 meV, on average.", "The bands have a gap of 3.63 eV, against a gap of 2.50 eV in r²SCAN with spin–orbit coupling.", "Within 0.3 eV of their top, the valence bands have maxima at the zone-boundary point k = (0.5, 0, 0.5) (4 valleys), at the zone-boundary point k = (0.5, 0, 0.5) (4 valleys, 0.08 eV lower), at Γ (one valley, 0.14 eV lower), at Γ (one valley, 0.16 eV lower) and further off at other points. Here k is in the reciprocal axes of the conventional cell. Valleys with a barrier of under 15 meV between them count as one.", "The highest power factor is sought among the dopings of 10¹⁷ to 10²¹ per cm³ that give the coefficient the carriers' own sign, and leave the Fermi level within 0.5 eV of the gap. At 600 and 900 K it is still rising at one of those limits."], "on_the_method": {"known_error": "In our only tests with gaps over 1 eV in r²SCAN, on three oxides and TiCoSb, whose gaps reach 2.2 eV, it fell short of all 14 measured coefficients, typically by a third."}}, "run_times": {"this_property": ["r²SCAN+SOC single point with band energies, 5 runs (10 atoms, 4×4×4 k-mesh): from 10 s (bands at 48 k-points) to 23 s (bands at 145 k-points) on 16 vCPUs (AMD EPYC), summing to 89 s.", "r²SCAN+SOC single point with band energies, 3 runs (10 atoms, 4×4×4 k-mesh): from 16 s (bands at 8 k-points) to 22 s (bands at 14 k-points) on 4 vCPUs (AMD EPYC), summing to 54 s.", "Gaussian-process model of a hybrid's correction to the bands, 4 runs: 3 to 4 s each on 4 vCPUs, summing to 14 s.", "HSE06+SOC single point with band energies, 3 runs (10 atoms, 4×4×4 k-mesh, light settings): from 68 s (bands at 12 k-points) to 83 s (bands at 18 k-points) on 16 vCPUs (AMD EPYC), summing to 3.7 min.", "BoltzTraP2, band interpolation and Boltzmann transport (10 atoms, 11 bands, 544 irreducible k-points): 7 s on 4 vCPUs (Intel Xeon).", "BoltzTraP2, band interpolation and search for valleys (10 atoms, 11 bands, 544 irreducible k-points): 4 s on 4 vCPUs (Intel Xeon).", "Together these used 88 vCPU-minutes."]}}